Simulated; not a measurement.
{"material": "amorphous Ge₄₄As₂₆Se₂₀Te₁₀", "nominal_atomic_percent": {"As": 26.0, "Ge": 44.0, "Se": 20.0, "Te": 10.0}, "how_its_cells_were_made": "A learned potential (a NEP) cooled 6 melts of about 100 atoms (starting temperature 1200 K) at 0.7 K/ps, under 0.3 GPa, and another, PET-MAD, annealed them. VASP, in r²SCAN+rVV10 without spin, then relaxed each glass's atoms and volume at 0 K. The melts were cooled under a load, which was chosen to bring six trial glasses near their measured densities. So fast a quench leaves more disorder than a real glass has, and the composition may really crystallise or unmix.", "cells": 6, "density": {"method": "The volume that VASP's r²SCAN+rVV10 gave after the learned potential's quench.", "known_error": "It was about 4% under the measured density in 32 chalcogenide glasses and films.", "g_per_cm3": 5.01}, "thermal_conductivity": {"method": "Calculated by the harmonic theory of Allen and Feldman, in r²SCAN+rVV10 without spin, by our plane-wave PAW DFT code. That relaxed each cell's atoms again at its volume, to 0.003 eV/Å, and found its force constants by perturbation theory, at 300 eV and Γ. They were interpolated to 4×4×4 wavevectors. The long-ranged forces of the Born charges are left out in every cell, and the levels there are smeared by 0.05 eV. A mode's diffusivity sums its couplings to the others by the heat flux, and we gave that sum's delta function a Gaussian's standard deviation of 0.44 to 0.45 meV, which is four spacings of the lower half of the modes. The modes have Bose–Einstein statistics, and the structure is frozen at every temperature. Anharmonicity, the long free paths of sound waves, any electrons' heat and a film's interfaces are left out.", "known_error": "It usually reads low, and it failed its check on changes. For about 35 chalcogenide glasses and films at room temperature, it gave a median of about 0.75 of the measured value, and 0.6 to 1.15 for eight in ten. Most bulk selenides read about 0.7, as did Ge₂Sb₂Te₅, the best-measured film, while one laboratory's films and two Te-rich glasses mostly read high. It followed the changes among bulk Ge–Ga–Se glasses, but among like tellurides it did worse than assuming none. Other temperatures are unchecked, and many such glasses soften or crystallise below 600 K.", "numerical_tests": "In tests on about ten chalcogenide cells, another k-point moved the value at 300 K by up to 4%, and the recommended 500 eV by about 1% at most. Leaving out the Born charges' forces lowered it by 2 to 6%. VASP's force constants, with our own sum, gave 7% more in one cell. Twice the atoms moved GeSe₂'s by −1 ± 3%.", "at_300_k_w_per_m_k": 0.197, "its_standard_error_over_the_cells": 0.005, "by_cell_at_300_k_w_per_m_k": {"1": 0.175, "2": 0.201, "3": 0.2, "4": 0.201, "5": 0.191, "6": 0.214}, "thermal_diffusivity_at_300_k_mm2_per_s": 0.133, "by_temperature_w_per_m_k": {"100 K": 0.175, "150 K": 0.188, "200 K": 0.193, "250 K": 0.195, "300 K": 0.197, "400 K": 0.198, "500 K": 0.199, "600 K": 0.2}, "notes_on_the_results": {"cautions": ["Cell 4: Its response to a field was very uneven, or off by over 10% by the program's estimate, so it was run again without the field."]}}, "minimum_thermal_conductivity": {"method": "Cahill and Pohl's formula, for comparison, with the speeds of sound from Voigt's averages of VASP's r²SCAN+rVV10 elastic constants. For those a learned potential proposed how the ions follow a strain.", "known_error": "It reads high. For about 35 chalcogenides, the value at 300 K was a median 1.3 times the measured one, and 1.1 to 2.1 for eight in ten. Such cells' Young's moduli average about 14% under the measured ones, so the speeds are probably a little low.", "longitudinal_and_transverse_speeds_km_per_s": [2.99, 1.67], "at_300_k_w_per_m_k": 0.39, "at_high_temperature_w_per_m_k": 0.4}, "thermodynamics": {"method": "Our harmonic sums over the same r²SCAN+rVV10 modes of our DFT code, at constant volume.", "known_error": "They weren't checked against measurements. They leave out anharmonicity, expansion, the glass transition and the configurational entropy.", "heat_capacity_j_per_g_k": {"100 K": 0.214, "150 K": 0.258, "200 K": 0.279, "250 K": 0.29, "300 K": 0.296, "400 K": 0.303, "500 K": 0.306, "600 K": 0.308}, "vibrational_entropy_at_300_k_j_per_k_and_mole_of_atoms": 39.2, "zero_point_energy_mev_per_atom": 27.2}, "vibrations": {"method": "Our sums over the same harmonic r²SCAN+rVV10 modes and Allen–Feldman diffusivities of our DFT code, with the cells pooled. A participation ratio is 1 where all atoms share a mode's energy equally.", "known_error": "They weren't checked against measurements. In four cells of various glasses, VASP's wavenumbers agreed within about 5 cm⁻¹ (root mean square). So small a cell describes the lowest band poorly, and overstates a localised mode's participation ratio.", "columns": ["per cent of the modes", "their mean diffusivity in mm²/s", "per cent of the conductivity at 300 K", "their mean participation ratio at Γ"], "by_wavenumber_per_cm": {"0 to 20": [1.0, 0.864, 6.5, 0.24], "20 to 40": [5.7, 0.382, 17.1, 0.41], "40 to 60": [9.8, 0.274, 21.2, 0.44], "60 to 80": [11.3, 0.216, 19.2, 0.48], "80 to 100": [11.0, 0.164, 14.0, 0.5], "100 to 120": [7.8, 0.12, 7.2, 0.42], "120 to 140": [4.7, 0.072, 2.6, 0.28], "140 to 160": [4.9, 0.055, 2.0, 0.24], "160 to 180": [5.5, 0.05, 2.0, 0.23], "180 to 200": [6.1, 0.044, 2.0, 0.23], "200 to 220": [7.2, 0.033, 1.7, 0.2], "220 to 240": [8.1, 0.031, 1.8, 0.19], "240 to 260": [8.6, 0.027, 1.6, 0.18], "260 to 280": [5.9, 0.017, 0.7, 0.12], "280 to 300": [2.7, 0.009, 0.2, 0.06]}}, "run_times": ["r²SCAN+rVV10 relaxation, perturbation theory and Allen–Feldman sums in our DFT code, 6 runs (100 atoms): 747 to 1,092 s each on 16 vCPUs (AMD EPYC).", "r²SCAN+rVV10 relaxation, perturbation theory with a field and Allen–Feldman sums in our DFT code (100 atoms): 1,364 s on 16 vCPUs (AMD EPYC)."]}